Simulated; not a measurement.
{"formula": "ThPu2O6", "space_group": "P-3m1", "property": "magnetic ordering temperature, exchange couplings and magnons", "method": {"name": "r²SCAN+U (U = 1 eV on Pu) fit to collinear orders' energies, with a classical Monte Carlo", "program": "The DFT code and UppASD 6.0.2", "known_error": "Our tests had too few crystals with such spins to give its error."}, "notes": ["The couplings are from the energies of collinear orders, with the relaxed crystal held. 11 runs were made, in cells of up to 18 atoms. The k-meshes have 36 to 72 points.", "The Curie–Weiss temperature is much rougher than an ordering temperature, and can have the wrong sign where couplings compete.", "With the same couplings, quantum spins S would have mean-field and Curie–Weiss temperatures (S + 1)/S times as large as these classical ones.", "With a U the couplings and magnons may still be too strong. Classical spins order too low, which can hide that in the temperature.", "The remaining notes are on the crystal's structure and ground state.", "r²SCAN+U can choose the wrong magnetic order, or give one to a crystal that really has none."], "caution": "Some of these results are doubtful; see the notes after them.", "structure": {"cell": {"a": 3.865, "c": 9.524}, "sites": [["Th", "1a", 0, 0, 0], ["Pu", "2d", "1/3", "2/3", 0.3372], ["O", "2c", 0, 0, 0.2585], ["O", "2d", "1/3", "2/3", 0.0876], ["O", "2d", "1/3", "2/3", 0.5849]], "relaxed_in": "r²SCAN+U (U = 1 eV on Pu)", "starting_structure": "a guess, made by putting other elements into another crystal's structure, and relaxing or resizing it with learned potentials"}, "values": {"neel_temperature_K": null}, "ground_state": {"method": "r²SCAN+U", "program": "dft", "energy_above_hull_meV_per_atom": 10, "magnetic_order": "antiferromagnetic"}, "notes_on_the_results": {"notes": ["Because of the f moments of Pu, none of the figures below is given as a value.", "They are fitted to E = −Σ J e·e over pairs of unit vectors, so a positive J favours parallel spins. There are 4 couplings, out to 6.8 Å, which take in those of longer bonds. The fit has no separate term for 2 bonds within that reach, the shortest at 6.67 Å, so their couplings are either missing or taken in by others. The model lacks a coupling between spins two steps apart along a row of neighbours, at 7.7 Å, which no order in a merely doubled cell can show. The fit misses the energies by 0.01 meV per spin, where those energies span 15 meV per spin. The spins are Pu 4.0 μB, by the orders' net moments. Spin–orbit coupling is left out, and the functional describes the f moments of Pu badly, so what follows may be far from the truth.", "The chief couplings in meV, each with the first atom's number of such neighbours and how their spins lie: Pu–Pu −3.41 (3 at 3.82 Å, opposed), +2.13 (6 at 3.86 Å, parallel), +0.20 (3 at 5.43 Å, opposed), −0.03 (3 at 6.80 Å, opposed).", "All of one atom's couplings add up to: Pu +22.5 meV. In such a sum each counts as positive where it favours this order. In the model, parallel spins lie 9.7 meV per spin above this order, with the structure held.", "In the model this order is stable against every small turn, so no spiral, canting or other order lies lower. But the coupling that the model lacks, two steps along a row, can turn such an order into a spiral, and usually lowers the ordering temperature. So a spiral isn't ruled out for the crystal.", "In a classical Monte Carlo (UppASD) it orders at 53 K, against 87 K in mean field. In one direction its order has next to no stiffness, since its layers or chains are hardly coupled or since couplings cancel, and a lone layer or chain of such spins never quite orders. So the Monte Carlo's figure is only an estimate: the temperature at which the order spreads across the finite sample that was simulated, or across one of its layers. Whether and where the real crystal orders would depend on its anisotropy and on quantum fluctuations, which are left out. The Curie–Weiss temperature is +12 K for these classical spins.", "Magnons, by UppASD's linear spin-wave theory without anisotropy: their band is 14 meV wide, and long waves travel at 2.5 km/s in the fastest direction and 0.70 in the slowest.", "The remaining notes are on the crystal's structure and ground state.", "The ground state's moments on plutonium are the spins alone, without the orbital moments that spin–orbit coupling brings. The real moments on plutonium, and their order, may be quite different, or they may vanish."]}, "run_times": {"this_property": ["r²SCAN+U single point, 11 runs (spin-polarised): from 32 s (9 atoms, 72 k-points) to 98 s (18 atoms, 36 k-points) on 4 vCPUs (Intel Xeon), summing to 12 min.", "UppASD, classical Heisenberg Monte Carlo temperature scan with the model's ground state and spin waves (2 spins and 15 couplings per cell, supercells of some thousands of spins): 43 s on 16 vCPUs (AMD EPYC).", "Together these used 59 vCPU-minutes."]}}